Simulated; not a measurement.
{"formula": "V3CrMn", "space_group": "Cmcm", "property": "orbital make-up of the electronic states", "method": {"name": "r²SCAN, with Löwdin's projections of the states", "program": "our DFT code", "known_error": "In our tests on 61 crystals, our DFT code and VASP agreed within 0.05 eV on a centre and 1 point on a share nine times in ten, but another choice of orbitals often changes a share by 10 to 60% of itself, and typically moves a centre by 0.1 eV, or by 0.3 for an early metal's d and 0.7 for a metal's p."}, "notes": ["Our DFT code projects the states on free atoms' orbitals, made orthogonal by Löwdin's method, and our own script averages over energy, so counts and shares are approximate.", "A shell's centre is the mean energy of the middle 80% of its filled states, over all its element's atoms, and its marks are the means around their 10% and 90% points. Its count includes its share of the bonds, so a formally empty shell has one too.", "Energies are from the Fermi level, and states are counted down to −12 eV, or −17 for V 3d and Cr 3d. A shell may have gaps between its marks, so its centre is a mean and needn't be a level. Weight in a distant band can pull a mark far out, and the centre too.", "Densities of states are of both spins, and are converged to about 5%, except beside narrow peaks and in dips. Those at the Fermi level are averaged over about 0.1 eV, so beside a steep edge they take in its tail.", "The rest of the states lies in shells that aren't named, such as most elements' outer s, or in no orbital, as between the atoms. Most metals' empty p shells aren't projected on, so their neighbours' counts and shares take in part of that weight.", "The remaining notes are on the crystal's structure and ground state.", "r²SCAN puts the magnetic metals Cr, Fe and Co too low in energy beside many of their compounds, so one that has been made can seem unstable, most of all where that element is among its competing phases.", "r²SCAN can give a metal moments that are too large, or that the real one lacks, and can choose the wrong order."], "structure": {"cell": {"a": 4.12, "b": 14.728, "c": 4.125}, "sites": [["V", "4c", 0, 0.0529, 0.25], ["V", "4c", 0, 0.2503, 0.25], ["V", "4c", 0, 0.4475, 0.25], ["Cr", "4c", 0, 0.6502, 0.25], ["Mn", "4c", 0, 0.849, 0.25]], "relaxed_in": "r²SCAN", "starting_structure": "a calculated one from the Alexandria database"}, "values": {"filled_shells": {"V 3d": {"electrons_per_atom": 3.9, "centre_eV": -1.66, "lower_mark_eV": -3.3, "upper_mark_eV": -0.4}, "Cr 3d": {"electrons_per_atom": 5.3, "centre_eV": -1.7, "lower_mark_eV": -3.3, "upper_mark_eV": -0.6}, "Mn 3d": {"electrons_per_atom": 5.9, "centre_eV": -2.02, "lower_mark_eV": -3.3, "upper_mark_eV": -0.7}}, "states_at_the_fermi_level_per_eV_per_atom": 0.61, "mean_states_per_eV_per_atom_in_ranges_from_the_fermi_level": {"−1.5 to 0 eV": 1.56, "−0.3 to 0 eV": 0.92, "0 to 0.3 eV": 0.48, "0 to 1.5 eV": 0.75}, "shares_at_the_fermi_level_percent": {"V 3d": 56, "Cr 3d": 15, "Mn 3d": 11, "the rest": 18}, "states_at_the_fermi_level_per_eV_per_atom_of_its_element": {"V 3d": 0.57, "Cr 3d": 0.46, "Mn 3d": 0.33}}, "ground_state": {"method": "r²SCAN", "program": "our DFT code", "energy_above_hull_meV_per_atom": 12, "magnetic_order": "ferrimagnetic"}, "notes_on_the_results": {"notes": ["Within 1.5 eV of the Fermi level the density of states, per eV and atom and averaged over about 0.1 eV, is highest (2.01) at −1.45 eV. Within 1.5 eV of the Fermi level it is lowest (0.31) at +0.60 eV."]}, "run_times": {"this_property": ["Our DFT code, r²SCAN single point with density of states (10 atoms, 9×9×9 k-mesh, 4,624-point k-mesh for the density of states, spin-polarised): 1.9 min on 16 vCPUs (AMD EPYC)."]}}